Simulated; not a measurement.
{"formula": "MgSiAsP", "space_group": "Cc", "property": "point defect", "of": {"defect": "P vacancy"}, "method": {"name": "DD-RSH-CAM supercell at one k-point, with the atoms held where r²SCAN left them after a search in PBEsol, and corrected for its size", "program": "VASP 6.6.1, with our DFT code for the band gap and the permittivities, and pydefect 0.10.1 for the correction", "known_error": "Seven anion vacancies' levels were 0.2 eV from measured ones on average."}, "notes": ["Charges from +3 to −3 were calculated, in a supercell of 48 atoms whose images lie 10.5 Å apart. There, at one mean-value k-point, away from Γ, VASP relaxed 20 defect structures with PBEsol, and then, with r²SCAN, the best at each charge that the defect held. A relaxation stops, often at its first step in the second functional, once it is predicted to gain under 4 meV more in the first or 8 meV in the second, and that gain is counted. One that runs out of steps may have up to 50 meV left. The size correction (after Kumagai and Oba) uses a static permittivity of 10.4 to 10.7 by axis.", "The remaining notes are on the crystal's structure and ground state.", "The gap in r²SCAN is typically 20 to 30% too narrow, by our tests."], "structure": {"cell": {"a": 8.232, "b": 8.232, "c": 6.594, "beta": 127.78}, "sites": [["Mg", "4a", 0, 0.1317, 0], ["Si", "4a", 0.0118, 0.3802, 0.4996], ["As", "4a", 0.1519, 0.1429, 0.7494], ["P", "4a", 0.1127, 0.3969, 0.2502]], "relaxed_in": "r²SCAN", "starting_structure": "a calculated one from the Open Quantum Materials Database"}, "values": {"host_band_gap_eV": 2.01, "stable_charges": [3, 1, 0, -1], "further_charges_may_be_stable": true, "transition_levels": [{"charges": "+3/+1", "above_valence_band_eV": 0.37, "below_conduction_band_eV": 1.64}, {"charges": "+1/0", "above_valence_band_eV": 1.03, "below_conduction_band_eV": 0.98}, {"charges": "0/-1", "above_valence_band_eV": 1.34, "below_conduction_band_eV": 0.67}]}, "ground_state": {"method": "r²SCAN", "program": "our DFT code", "energy_above_hull_meV_per_atom": 2, "magnetic_order": "none"}, "notes_on_the_results": {"notes": ["VASP then ran DD-RSH-CAM on five of the defect's structures and on the perfect cell, with the atoms held. Those are the states that were stable in r²SCAN or might become so, and the hybrid hasn't tested any other charge. The valence-band top is the perfect cell's highest level, moved by r²SCAN's step from its k-point to the true top, and the gap of 2.0 eV is DD-RSH-CAM's by our DFT code. DD-RSH-CAM's share of exact exchange falls from 100% at short range to 12% at long range, which is the inverse of the crystal's electronic permittivity, and is half way between at 0.4 Å.", "As the Fermi level rises through the gap, the defect's charge goes from +3 to +1, then 0, then −1. (+3/+1) lies 0.37 eV above the valence-band top and 1.64 eV below the conduction-band bottom. It takes more than one electron at once, but there the charge +2 lies 0.02 eV higher, so near that a negative U isn't shown. (+1/0) lies 1.03 eV above the valence-band top and 0.98 eV below the conduction-band bottom. (0/−1) lies 1.34 eV above the valence-band top and 0.67 eV below the conduction-band bottom.", "Counting from the valence-band top, the study from r²SCAN's energies, in HSE06's gap of 1.9 eV, has (+3/+1) at 0.16 eV; (+1/0) at 0.94 eV; (0/−1) at 1.26 eV. That puts (+3/+1) 1.70 eV, (+1/0) 0.92 eV and (0/−1) 0.60 eV below HSE06's conduction-band bottom.", "At a charge of +3, its 2 nearest Si (at first 2.26 Å away) move about 0.6 Å outwards, and its 2 nearest Mg (at first 2.55 Å away) move about 0.35 Å outwards. At a charge of +1, its 2 nearest Si (at first 2.26 Å away) move about 0.05 Å inwards, and its 2 nearest Mg (at first 2.55 Å away) move about 0.1 Å inwards. At a charge of 0, with one unpaired electron and 57% of the atoms' spin on two Si and one As, its 2 nearest Si (at first 2.26 Å away) move about 0.1 Å inwards, and its 2 nearest Mg (at first 2.55 Å away) move about 0.3 Å inwards. At a charge of −1, its 2 nearest Si (at first 2.26 Å away) move about 0.15 Å inwards, and its 2 nearest Mg (at first 2.55 Å away) move about 0.45 Å inwards."]}, "run_times": {"this_property": ["Our DFT code, r²SCAN DFPT permittivity and Born charges with their ground state (8 atoms, 80 k-points, further k-points of its own for the field's response): 27 s on 16 vCPUs (AMD EPYC).", "Our DFT code, RPA@r²SCAN dielectric matrix at one q-point with its ground state (8 atoms, 4 k-points, 737 empty bands, 150 eV screening cutoff): 37 s on 16 vCPUs (AMD EPYC).", "Our DFT code, DD-RSH-CAM single point (8 atoms, 60 k-points): 44 s on 16 vCPUs (AMD EPYC).", "Our DFT code, DD-RSH-CAM's screened stand-in single point with band energies (8 atoms, 60 k-points, bands at 4 k-points): 59 s on 16 vCPUs (AMD EPYC).", "Our DFT code, r²SCAN single point (8 atoms, 60 k-points): 7 s on 4 vCPUs (AMD EPYC).", "Our DFT code, HSE06 single point with band energies (8 atoms, 60 k-points, bands at 4 k-points): 65 s on 16 vCPUs (AMD EPYC).", "Our DFT code, r²SCAN single point with band energies (8 atoms, 5×5×5 k-mesh, bands at 4 k-points): 13 s on 4 vCPUs (AMD EPYC).", "Our DFT code, r²SCAN DFPT Γ-point phonons, permittivity and Born charges with their ground state (8 atoms, 80 k-points, further k-points of its own for the field's response): 46 s on 16 vCPUs (AMD EPYC).", "pydefect, finite-size charge corrections, 27 runs: 2 to 4 s each on 4 vCPUs (AMD EPYC), summing to 74 s.", "Its runs, timed or not, include those on the perfect crystal, and the semilocal search for the defect's structures."]}}